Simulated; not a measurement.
{"formula": "EuIr2Ge2", "space_group": "I4/mmm", "property": "optical response and colour of a metal", "method": {"name": "r²SCAN", "program": "dft", "known_error": "In our tests on 21 metals, its reflectance near 633 nm missed the measured one by 4 percentage points in the median, but by 19 to 28 in copper, TiN and AuAl₂, and in an earlier test by 38 in VN."}, "notes": ["The spectrum is that of independent particles, without local fields or spin–orbit coupling. The free electrons' damping isn't calculated, but taken as 0.1 eV. The transitions between bands are smeared by 0.1 eV, and their lifetimes, which would smooth peaks and dips, are left out.", "A reflectance is a flat surface's at normal incidence, and the colour is that of its mirror reflection in daylight. They and ε are means over polarisations. The film is free-standing and has that mean ε, and the sunlight is AM1.5G. The sphere is far smaller than the wavelength, and a value for a range is a mean over photon energy. The dip is the lowest clear local minimum from 390 to 750 nm, and its place is only rough.", "These are the figures of the magnetic order that is given, and can change much with that order. The plasma energy and colour can be far off if the moments are false. r²SCAN misplaces the f levels of Eu, so the transitions from or to them are unreliable.", "The lowest plasmon is taken as the first energy at which ε₁ rises through zero with an ε₂ under 2, or under 5 if that zero is sharp. The strongest peak of energy loss can lie far higher. Over 8 eV ε₁ often grazes zero, so the plasmon can be many eV wide, and another zero could have counted. Its energy hasn't been tested against measurement.", "The remaining notes are on the crystal's structure and ground state.", "r²SCAN puts Eu's filled 4f levels too high, which narrows the gap of a compound of divalent Eu or closes it, and its volume can be 5% too small.", "r²SCAN can choose the wrong magnetic order in a metal."], "caution": "The crystal's structure or ground state is in some doubt; see the notes after the results.", "structure": {"cell": {"a": 4.175, "c": 10.524}, "sites": [["Eu", "2a", 0, 0, 0], ["Ir", "4d", 0, 0.5, 0.25], ["Ge", "4e", 0, 0, 0.3735]], "relaxed_in": "r²SCAN", "starting_structure": "a calculated one from the Materials Project"}, "values": {"unscreened_plasma_energy_of_free_electrons_eV": 3.8, "least_unscreened_plasma_energy_over_polarisations_eV": 3.2, "polarisation_of_plasmon_and_onset": "along c", "lowest_plasmon_eV": 15.35, "interband_onset_eV": null, "reflectance_percent": {"450 nm": 38, "550 nm": 43, "633 nm": 47, "650 nm": 48}, "permittivity_at_633_nm": {"ε1": 2.7, "ε2": 14}, "dip_in_reflectance": {"wavelength_nm": 480, "reflectance_percent": 37}, "interband_ε2": {"0.5 eV": 25, "0.75 eV": 30, "1 eV": 24, "1.25 eV": 19, "1.5 eV": 18, "2 eV": 14, "3 eV": 13, "5 eV": 8.8}, "colour_CIELAB": {"L*": 71, "a*": 2, "b*": 5, "C*": 5}, "sunlight_absorbed_by_an_opaque_piece_percent": 50, "daylight_through_a_10_nm_film_percent": 33, "width_of_hyperbolic_range_eV": 0.0, "absorption_of_a_small_sphere_in_water_um2_per_um3": {"400 to 700 nm": 16, "700 to 1350 nm": 6.1}, "mean_interband_ε2_from_800_to_2500_nm": 24}, "ground_state": {"method": "r²SCAN", "program": "dft", "energy_above_hull_meV_per_atom": 0, "magnetic_order": "ferromagnetic", "kind_of_order_is_decided_in_this_method": false}, "notes_on_the_results": {"notes": ["The free electrons' plasma energy is 3.80 eV (3.2 across c and 4.8 along c). The plasmon is given for light polarised along c, where the crystal conducts best. That polarisation's ε₁ first rises through zero at 2.08 eV, but with an ε₂ of 7.4 that is too damped to count as a plasmon. The lowest zero that is sharp, or has little loss, is the plasmon at 15.35 eV.", "Up to 8 eV, the mean ε₂ of the transitions between bands has a local peak of 30 at 0.7 eV. For light polarised along c, the ε₂ of the transitions between bands is already over 1 at 0.3 eV, the lowest energy that is looked at, so no onset is given. A clear window, in which it stays under 1 just above the plasmon, is looked for only where the plasmon lies under 5 eV.", "At 633 nm, by axis, ε is 5.0 + 18i across c and −1.8 + 7.7i along c. Depending on the polarisation, it reflects 48% across c and 44% along c, a contrast of 4 points.", "The absorption of a small sphere of it in water has no strong, clear peak between 0.5 and 5 eV, but rises to 47 μm² per μm³ by 5 eV. The sphere's plasmon needs ε₁ near −3.5 and a small ε₂.", "From 0.54 eV to 2.07 eV, ε₁ is negative for one polarisation and positive for another, and that is the widest of several such stretches. But to count as hyperbolic it has to be larger in size than ε₂ in both, and no such range is 0.05 eV wide. Within that stretch it comes nearest at 1.04 eV, where ε is 11 + 22i across c and −25 + 28i along c.", "The remaining notes are on the crystal's structure and ground state.", "Learned potentials relaxed some other structures of this formula and put them higher, and DFT didn't calculate them, so one may still be lower.", "The magnetic order is undecided, since the lowest states are too close to rank with confidence.", "Spin–orbit coupling takes the ground state's density of states at the Fermi level from 0.47 to 0.59 per eV per atom."]}, "run_times": {"this_property": ["r²SCAN single point with independent-particle optics (5 atoms, 972 k-points, 50 empty bands, spin-polarised): 10 min on 4 vCPUs (AMD EPYC)."]}}